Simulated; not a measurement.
{"formula": "ZrSeS", "space_group": "P3m1", "property": "relaxed structure and ground state", "method": {"name": "RPBE", "program": "dft", "in_general": "The crystal is relaxed with density functional theory in a plane-wave PAW code, using RPBE, a GGA functional, with spin. DFT starts from a learned potential's guess (PET-MAD or PET-OMat) where that lies near the starting structure, and from the starting structure too where the guess goes far. A few collinear magnetic orders are tried wherever a moment survives, and the relaxation keeps the starting symmetry unless such an order lowers it. All this is at 0 K, for perfectly ordered crystals, without zero-point energy, spin–orbit coupling, a Hubbard U or long-range dispersion forces.", "caveats": ["Real crystals have S and Se mixed at random. This is an ordered model, with S on one side of each layer and Se on the other."]}, "caution": "Some of these results are doubtful; see the notes after them.", "structure": {"cell": {"a": 3.778, "c": 7.947}, "sites": [["Zr", "1a", 0, 0, 0], ["Se", "1b", "1/3", "2/3", 0.2065], ["S", "1c", "2/3", "1/3", 0.8254]], "relaxed_in": "RPBE", "starting_structure": "a calculated one from the Materials Project", "before_relaxation": {"space_group": "P3m1", "cell": {"a": 3.75, "c": 6.235}, "sites": [["Zr", "1a", 0, 0, 0], ["Se", "1b", "1/3", "2/3", 0.2591], ["S", "1c", "2/3", "1/3", 0.7784]]}}, "values": {"volume_Å3_per_atom": 32.75, "density_g_per_cm3": 3.42, "formation_energy_eV_per_atom": -1.43, "band_gap_eV": 0.83, "least_direct_gap_eV": 1.31, "magnetic_order": "none"}, "notes_on_the_results": {"notes": ["Relaxed ZrSeS: space group P3m1, 3 atoms in the primitive cell, 32.75 Å³ per atom, 3.42 g/cm³", "Neighbours: Zr has 3 S at 2.59 Å and 3 Se at 2.73 Å [ZrS₃Se₃ octahedron, angles 88 to 94°]. Se has 3 Zr at 2.73 Å. S has 3 Zr at 2.59 Å. The shortest Zr–Zr distance is 3.78 Å.", "The strongest bonds, judged by their lengths, form layers, and the shortest contact between those is Se–S at 5.38 Å.", "DFT ends in this structure from a learned potential's guess, which lay near the starting structure.", "Formation energy: −1.430 eV per atom, from hcp Zr (space group P6_3/mmc), trigonal Se (space group P3_121) and orthorhombic S₈ (space group Fddd).", "Magnetism: no moments survive from a start with parallel spins.", "Band gap (RPBE): 0.83 eV, indirect, from Γ to L. The least direct gap is 1.31 eV, at Γ."], "on_the_method": {"caveats": ["Its layers, chains or molecules are all but unbound in this functional, so its volume probably depends on where the relaxation stopped."]}}, "run_times": {"this_calculation": ["RPBE single point, 2 runs (3 atoms): 6 s (144 k-points, spin-polarised) and 6 s (576 k-points) on 4 vCPUs (AMD EPYC).", "RPBE relaxation, 3 runs (3 atoms): from 6 s (243 k-points, 4 steps) to 12 s (288 k-points, 10 steps) on 4 vCPUs (AMD EPYC), summing to 29 s.", "RPBE single point with band energies, 2 runs (3 atoms, 243 k-points): 4 s (bands at 33 k-points) and 7 s (bands at 154 k-points) on 4 vCPUs (AMD EPYC).", "Together these used 3.5 vCPU-minutes."]}}